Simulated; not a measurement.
{"formula": "Mg2Au4ZnIn", "space_group": "R-3m", "property": "Bader charges", "method": {"name": "r²SCAN, with Bader's analysis of the density", "program": "our DFT code", "known_error": "In our tests on over 100 crystals, our DFT code's and VASP's mean charges of an element differed by 0.01 e in the median, and by about 0.3 e at most, in perchlorates, where our DFT code's match a calculation with all the electrons."}, "notes": ["Sites are numbered by element in the order of the structure's list, and are given only where an element's atoms differ by 0.05 e or more.", "A Bader charge is not an oxidation state: in a salt it's usually smaller, and in an alloy it also counts how the atoms share the space.", "Our own script averages the atoms' charges, and gives any maximum of the density on a bond between two like atoms of a non-metal or metalloid to those atoms.", "Electrons between the atoms, as in an electride, count as an atom's unless the density has a maximum there.", "The values leave out spin–orbit coupling."], "structure": {"cell": {"a": 4.61, "c": 22.893}, "sites": [["Mg", "6c", 0, 0, 0.2506], ["Au", "6c", 0, 0, 0.118], ["Au", "6c", 0, 0, 0.3705], ["Zn", "3a", 0, 0, 0], ["In", "3b", 0, 0, 0.5]], "relaxed_in": "r²SCAN", "starting_structure": "a calculated one from the Alexandria database"}, "values": {"mean_charges_e": {"Mg": 1.64, "Au": -1.1, "Zn": 0.55, "In": 0.58}, "charges_of_unlike_sites_e": {"Au1": -1.19, "Au2": -1.01}, "mean_basin_volumes_Å3": {"Mg": 5.6, "Au": 24.8, "Zn": 12.3, "In": 17.6}}, "ground_state": {"method": "r²SCAN", "program": "our DFT code", "energy_above_hull_meV_per_atom": 24, "magnetic_order": "none"}, "run_times": {"this_property": ["Our DFT code, r²SCAN single point with Bader charges (8 atoms, 784 k-points): 19 s on 4 vCPUs (AMD EPYC)."]}}